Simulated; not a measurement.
{"formula": "Pb2As3O6Br", "space_group": "P2_1/m", "property": "relaxed structure and formation energy", "method": {"name": "r²SCAN", "program": "dft", "known_error": "On oxides and halides in our tests, it missed measured formation enthalpies by 0.07 eV per atom and volumes by 1% on average. Its competing phases and elements may have used one too. Put on one zero, their energies agreed within 0.13 meV per atom in nine of ten, but about one magnetic run in fifty ended in another state."}, "notes": ["A learned potential took the relaxation's first steps, and DFT finished it. No distortion of lower symmetry was looked for, except any that an order of spins or orbitals brings, so the crystal may be unstable against one.", "The values with spin–orbit coupling rest on a further run, with no atom moved. All the others leave it out. In our tests on four compounds of Pb, formation energies lay 0.12 eV per atom below measured enthalpies on average without the coupling, and 0.03 below with it.", "The hull is built from a list of measured and predicted phases of these elements, in the same method. Most of those were relaxed by a learned potential and then loosely by DFT, which in a few left the potential's cell as it was.", "Without spin–orbit coupling, which lowers free atoms of Tl, Pb, Bi and Po, the cohesive energy is too high.", "A label such as Pb1 counts that element's sites, in the structure's order.", "Our list of phases has no other structure of this formula, so none was compared.", "The gap in r²SCAN is typically 20 to 30% too narrow, by our tests.", "With spin–orbit coupling a gap in r²SCAN is usually too narrow, so it needn't be nearer the real one than the gap without."], "values": {"formation_energy_eV_per_atom": -1.326, "energy_above_hull_meV_per_atom": 0, "cohesive_energy_eV_per_atom": 4.04, "band_gap_eV": 3.7, "gap_is_direct": false, "least_direct_gap_eV": 3.73, "density_g_per_cm3": 5.87, "volume_Å3_per_atom": 19.22, "magnetic_order": "none", "formation_energy_with_spin_orbit_eV_per_atom": -1.271, "band_gap_with_spin_orbit_eV": 3.41, "least_direct_gap_with_spin_orbit_eV": 3.44, "dimensions_of_bonding": 3, "is_polar": false, "nearest_neighbours_Å": {"As–O": 1.74, "Pb–O": 2.32, "Pb–Br": 3.33}, "neighbours": {"Pb1": "3 O (1 at 2.32 and 2 at 2.38 Å) and 3 Br (2 at 3.37 and 1 at 3.82 Å) [2 more O at 3.15 Å]", "Pb2": "8 O at 2.49 to 2.96 Å and 1 Br at 3.33 Å", "As1, As2 and As3": "3 O at 1.74 to 1.84 Å [AsO₃ trigonal pyramid]", "O1": "2 As at 1.77 and 1.84 Å (126° apart)", "O2": "1 As at 1.74 Å and 3 Pb (1 at 2.32 and 2 at 2.86 Å)", "O3": "1 As at 1.77 Å and 3 Pb (1 at 2.38, 1 at 2.49 and 1 at 2.60 Å)", "O4": "2 As at 1.81 and 1.84 Å (120° apart) and 1 Pb at 2.96 Å", "Br": "4 Pb (1 at 3.33, 2 at 3.37 and 1 at 3.82 Å)"}, "shortest_distances_of_other_pairs_Å": {"Pb–As": 3.45, "Pb–Pb": 3.86}, "lowest_mixture_of_other_formulas": [{"formula": "PbAs2O4", "space_group": "P2_1/c", "share_of_atoms": 0.583, "formation_energy_eV_per_atom": -1.341, "structure_is_from": "the Materials Project"}, {"formula": "PbAsO2Br", "space_group": "P2_12_12_1", "share_of_atoms": 0.417, "formation_energy_eV_per_atom": -1.275, "structure_is_by_analogy": true}], "energy_above_that_mixture_meV_per_atom": -12}, "structure": {"cell": {"a": 8.344, "b": 5.378, "c": 10.776, "beta": 107.48}, "sites": [["Pb", "2e", 0.0315, 0.25, 0.221], ["Pb", "2e", 0.157, 0.25, 0.6076], ["As", "2e", 0.6002, 0.25, 0.1845], ["As", "2e", 0.6037, 0.25, 0.8352], ["As", "2e", 0.7346, 0.25, 0.5831], ["O", "2e", 0.7655, 0.25, 0.7597], ["O", "2e", 0.7998, 0.25, 0.2977], ["O", "4f", 0.1185, 0.509, 0.4087], ["O", "4f", 0.4809, 0.0032, 0.7368], ["Br", "2e", 0.1919, 0.25, 0.9236]], "relaxed_in": "r²SCAN", "before_relaxation": {"source": "a calculated one from the Materials Project", "space_group": "P2_1/m", "cell": {"a": 8.426, "b": 5.464, "c": 10.82, "beta": 108.51}, "sites": [["Pb", "2e", 0.0393, 0.25, 0.2209], ["Pb", "2e", 0.1566, 0.25, 0.611], ["As", "2e", 0.6, 0.25, 0.1787], ["As", "2e", 0.6082, 0.25, 0.8406], ["As", "2e", 0.7264, 0.25, 0.5805], ["O", "2e", 0.7686, 0.25, 0.7625], ["O", "2e", 0.8043, 0.25, 0.2945], ["O", "4f", 0.1267, 0.5069, 0.4122], ["O", "4f", 0.4802, 0.0032, 0.74], ["Br", "2e", 0.1944, 0.25, 0.9313]]}}, "notes_on_the_results": {"notes": ["Through its 3 O and 3 Br, Pb1 shares faces with 2 Pb, edges with 3 Pb, and corners with 3 Pb (Pb–Br–Pb 106 to 156°) and 3 As. Through its 8 O and 1 Br, Pb2 shares faces with 2 Pb, edges with 3 Pb and 4 As, and corners with 3 Pb and 2 As. Through its 3 O, As1 shares edges with 2 Pb, and corners with 1 Pb and 2 As (As–O–As 120°). Through its 3 O, As2 shares an edge with 1 Pb, and corners with 3 As (As–O–As 120 to 126°). Through its 3 O, As3 shares an edge with 1 Pb, and corners with 4 Pb and 1 As (As–O–As 126°).", "The strongest bonds, judged by their lengths, form a three-dimensional network, which would be layers without the Pb–Br bonds of 3.82 Å or more.", "The formation energy is relative to fcc Pb, black As (not its usual form), O₂ molecules and solid Br₂.", "The relaxed crystal is itself among the listed phases, one from the Materials Project, and the Materials Project or the COD lists a sample in its space group.", "No moments survive from a start with parallel spins.", "The band gap is indirect, from a point near k = (0.39, 0, 0.28) to a point near k = (0.33, 0, −0.5). At their nearest, the two edges' k-points lie 0.13 Å⁻¹ apart. The least direct gap lies at a point near k = (0.34, 0, −0.62). Here k is in the reciprocal axes of the conventional cell."]}, "run_times": {"relaxation_and_ground_state": ["r²SCAN single point (24 atoms, 24 k-points, spin-polarised): 13 s on 16 vCPUs (AMD EPYC).", "r²SCAN single point (24 atoms, 18 k-points): 15 s on 4 vCPUs (AMD EPYC).", "r²SCAN relaxation, 2 runs (24 atoms): 17 s (96 k-points, 2 steps) and 18 s (24 k-points, 10 steps) on 16 vCPUs (AMD EPYC).", "r²SCAN single point with band energies, 2 runs (24 atoms, 24 k-points): 9 s (bands at 12 k-points) and 17 s (bands at 59 k-points) on 16 vCPUs (AMD EPYC).", "r²SCAN single point with band energies (24 atoms, 24 k-points, bands at 10 k-points): 21 s on 4 vCPUs (AMD EPYC).", "r²SCAN+SOC single point with band energies, 2 runs (24 atoms, 18 k-points): 25 s (bands at 16 k-points) and 26 s (with a search for the band edges over many further k-points) on 16 vCPUs (AMD EPYC).", "Together these used 36 vCPU-minutes."]}}